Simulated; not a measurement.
{"material": "monolayer PtSe₂ on 1T-TaSe₂", "family": "contacts to monolayer semiconductors", "design": {"channel": "PtSe2", "contact": "1T-TaSe2", "face": null}, "system": "monolayer PtSe₂ on 1T-TaSe₂", "channel": "PtSe₂", "contact": "1T-TaSe₂", "contact_structure": "1T", "contact_face": "(0001)", "method": "One unstrained sheet on a slab of the contact, relaxed in r²SCAN+rVV10 by our DFT code, with 0.1 eV of Gaussian smearing, from a structure that the learned potential PET-MAD had chosen and relaxed. The Fermi level and the electrostatic potential are from r²SCAN+rVV10 single points in our DFT code. The work of separation is from r²SCAN+rVV10 single points on the whole and its two parts, in our DFT code. The free sheet's HSE06 band edges, from our DFT code, with corrections for spin–orbit coupling and the k-mesh from r²SCAN+rVV10 in VASP 6.6.1 (our patched build), are placed by the electrostatic potential at the sheet's innermost atoms. The values are the cells' weighted mean. The contact's top face has distorted and its underside hasn't, so the change in the vacuum level is counted from that top face, with the sheet removed and the contact's atoms left in place. That face's work function is from a single point on each bare slab, in r²SCAN+rVV10 in our DFT code, and wasn't checked against experiment.", "check_against_measurements": {"summary": "Against published spectra of 18 monolayers on clean conductors (such as those of Bruix et al.), hole barriers were 0.20 eV off (root mean square, and 0.64 at worst), and the change from one channel to another 0.13 eV off, while three monolayer transistors' electron barriers (Xing et al. and Liu et al.) were 0.16 to 0.63 eV under the calculated ones. The change from one contact to another is much less sure: in those spectra it was 0.23 eV off, no better than predicting no change (0.20), and in devices, mostly of thicker flakes that were calculated as one sheet, it was 0.34 eV off against 0.42, a gain that rests on one laboratory's series, with only 5 of 14 large calculated changes measured at half their size or more. One more measured contact gave no result, as its relaxation didn't settle. A later comparison, with one spectrum each of MoSSe, WSSe, PtTe₂, phosphorene, arsenene and PbI₂ (such as that of Sakano et al.), was worse: their hole barriers were 0.38 eV off (0.73 for phosphorene), and a change of channel 0.41 eV, against 0.73 for predicting none. Beyond those, only the dichalcogenides of Mo and W, PtSe₂, InSe and GaSe were compared. The other properties, the metallic compounds and most of the other contacts weren't.", "properties": {"electron barrier": {"bar": "missed, with an error of 0.23 eV in a change of contact in spectra, against 0.20 for predicting no change, though it met the bar in devices and, over all the spectra, for a change of channel", "least_change_taken_as_resolved": "0.45 eV"}, "hole barrier": {"bar": "missed, with an error of 0.23 eV in a change of contact in spectra, against 0.20 for predicting no change, though it met the bar in devices and, over all the spectra, for a change of channel", "least_change_taken_as_resolved": "0.45 eV"}}, "failed": {"a barrier's change between two contacts, against spectra": "an error in a change of 0.23 eV, against a bar of 0.40 and 0.20 for predicting no change, though it beat that against devices"}}, "limits": "This is an ideal, clean and static contact to an undoped sheet, unlike a metal that is evaporated straight onto one. The free sheet's edges are moved rigidly, which leaves out the contact's screening of the gap and the mixing of their states. Barriers read from transistors can be far lower. Only pure Fe, Co and Ni have spin, and no charge density wave is looked for, though a contact's free top layer can relax into one. The sheet can shift one thin slab's work function by up to about 0.3 eV.", "definitions": "The electron barrier is the sheet's conduction edge less the Fermi level, and the hole barrier the Fermi level less its valence edge. The spacing is between the two facing planes of atoms. The work of separation parts the two without letting either relax.", "free_sheet": {"structure": "1T", "lattice_A": [3.684, 3.684], "ionisation_energy_eV": 5.874, "electron_affinity_eV": 4.133}, "values": {"electron_barrier_eV": 0.902, "hole_barrier_eV": 0.84, "work_function_of_slab_underside_eV": 4.848, "work_function_of_bare_top_face_eV": 5.061, "vacuum_level_change_on_adding_sheet_eV": -0.021, "rigid_work_of_separation_J_per_m2": 0.279, "spacing_between_outer_planes_A": 3.353}, "cells": [{"contact_thickness": "2 layers", "contact_strains": [0.0154, 0.0154], "area_A2": 141.08, "weight": 0.662, "values": {"electron_barrier_eV": 0.888, "hole_barrier_eV": 0.853, "work_function_of_slab_underside_eV": 4.851, "work_function_of_bare_top_face_eV": 5.048, "vacuum_level_change_on_adding_sheet_eV": -0.024, "rigid_work_of_separation_J_per_m2": 0.274, "spacing_between_outer_planes_A": 3.355}, "largest_force_eV_per_A": 0.035, "structure_from_learned_potential": {"cell_A": [[0.0, 12.763, 0.0], [-11.053, -6.382, 0.0], [0.0, 0.0, 29.619]], "symbols": ["Pt", "Se", "Se", "Pt", "Se", "Se", "Pt", "Se", "Se", "Pt", "Se", "Se", "Pt", "Se", "Se", "Pt", "Se", "Se", "Pt", "Se", "Se", "Pt", "Se", "Se", "Pt", "Se", "Se", "Pt", "Se", "Se", "Pt", "Se", "Se", "Pt", "Se", "Se", "Se", "Se", "Se", "Se", "Se", "Se", "Se", "Se", "Se", "Se", "Se", "Se", "Se", "Ta", "Ta", "Ta", "Ta", "Ta", "Ta", "Ta", "Ta", "Ta", "Ta", "Ta", "Ta", "Ta", "Se", "Se", "Se", "Se", "Se", "Se", "Se", "Se", "Se", "Se", "Se", "Se", "Se", "Se", "Se", "Se", "Se", "Se", "Se", "Se", "Se", "Se", "Se", "Se", "Se", "Se", "Ta", "Ta", "Ta", "Ta", "Ta", "Ta", "Ta", "Ta", "Ta", "Ta", "Ta", "Ta", "Ta", "Se", "Se", "Se", "Se", "Se", "Se", "Se", "Se", "Se", "Se", "Se", "Se", "Se"], "positions_A": [[-19.715, -2.13, 21.266], [-19.72, -0.008, 22.612], [-17.864, -1.057, 19.965], [-16.027, -2.128, 21.279], [-16.021, -0.001, 22.616], [-14.188, -1.064, 19.952], [-17.871, 1.065, 21.294], [-17.877, 3.201, 22.619], [-16.035, 2.136, 19.969], [-19.724, 4.256, 21.282], [-19.724, 6.39, 22.603], [-17.887, 5.321, 19.956], [-14.186, 1.066, 21.273], [-14.19, 3.198, 22.605], [-12.353, 2.137, 19.942], [-16.036, 4.263, 21.28], [-16.038, 6.39, 22.615], [-14.201, 5.327, 19.944], [-17.876, 7.45, 21.272], [-17.874, 9.574, 22.608], [-16.032, 8.513, 19.943], [-10.51, 1.064, 21.258], [-10.51, 3.191, 22.591], [-8.661, 2.121, 19.945], [-12.352, 4.258, 21.263], [-12.357, 6.38, 22.61], [-10.504, 5.317, 19.944], [-14.196, 7.445, 21.275], [-14.194, 9.565, 22.619], [-12.354, 8.5, 19.951], [-10.51, 7.439, 21.28], [-10.513, 9.566, 22.616], [-8.663, 8.504, 19.976], [-12.353, 10.628, 21.28], [-12.347, 12.762, 22.602], [-10.524, 11.687, 19.959], [-0.024, -0.009, 16.542], [-0.772, 3.548, 16.722], [-3.364, 0.987, 16.545], [-5.902, -1.415, 16.518], [-8.577, -3.951, 16.546], [-1.596, 6.888, 16.838], [-4.169, 4.395, 16.536], [-6.859, 1.957, 16.732], [-9.336, -0.418, 16.829], [-2.452, 10.236, 16.749], [-5.051, 7.97, 16.548], [-7.544, 5.336, 16.559], [-10.196, 2.893, 16.842], [-1.373, 1.81, 15.009], [-2.008, 5.134, 15.044], [-5.076, 2.307, 15.008], [-7.61, 0.101, 15.035], [-9.926, -2.124, 15.05], [-2.778, 8.258, 15.057], [-5.36, 6.025, 15.073], [-8.432, 3.242, 15.057], [-10.735, 0.989, 15.063], [-3.649, -1.174, 15.009], [-6.751, -3.256, 15.055], [-9.08, 6.559, 15.069], [-0.468, 10.513, 15.054], [-1.831, -0.448, 13.517], [-2.883, 3.035, 13.507], [-5.363, 0.382, 13.507], [-7.96, -1.877, 13.342], [-10.41, -4.369, 13.554], [-3.558, 6.412, 13.363], [-6.256, 3.948, 13.549], [-8.822, 1.474, 13.278], [-0.219, 5.479, 13.276], [-4.479, 9.765, 13.543], [-7.057, 7.364, 13.534], [-9.636, 4.823, 13.352], [-1.044, 8.789, 13.28], [0.0, 0.0, 10.21], [-0.85, 3.436, 10.21], [-3.401, 0.982, 10.21], [-5.952, -1.473, 10.21], [-8.503, -3.927, 10.21], [-1.7, 6.872, 10.21], [-4.251, 4.418, 10.21], [-6.802, 1.964, 10.21], [-9.353, -0.491, 10.21], [-2.551, 10.309, 10.21], [-5.102, 7.854, 10.21], [-7.652, 5.4, 10.21], [-10.203, 2.945, 10.21], [-1.417, 1.473, 8.605], [-2.267, 4.909, 8.605], [-4.818, 2.454, 8.605], [-7.369, 0.0, 8.605], [-9.92, -2.454, 8.605], [-3.118, 8.345, 8.605], [-5.668, 5.891, 8.605], [-8.219, 3.436, 8.605], [-10.77, 0.982, 8.605], [-3.968, -0.982, 8.605], [-6.519, -3.436, 8.605], [-9.069, 6.872, 8.605], [-0.567, 10.8, 8.605], [-1.984, -0.491, 7.0], [-2.834, 2.945, 7.0], [-5.385, 0.491, 7.0], [-7.936, -1.964, 7.0], [-10.486, -4.418, 7.0], [-3.684, 6.382, 7.0], [-6.235, 3.927, 7.0], [-8.786, 1.473, 7.0], [-0.283, 5.4, 7.0], [-4.535, 9.818, 7.0], [-7.086, 7.363, 7.0], [-9.636, 4.909, 7.0], [-1.134, 8.836, 7.0]]}, "structure_after_dft": {"cell_A": [[0.0, 12.763, 0.0], [-11.053, -6.382, 0.0], [0.0, 0.0, 29.619]], "symbols": ["Pt", "Se", "Se", "Pt", "Se", "Se", "Pt", "Se", "Se", "Pt", "Se", "Se", "Pt", "Se", "Se", "Pt", "Se", "Se", "Pt", "Se", "Se", "Pt", "Se", "Se", "Pt", "Se", "Se", "Pt", "Se", "Se", "Pt", "Se", "Se", "Pt", "Se", "Se", "Se", "Se", "Se", "Se", "Se", "Se", "Se", "Se", "Se", "Se", "Se", "Se", "Se", "Ta", "Ta", "Ta", "Ta", "Ta", "Ta", "Ta", "Ta", "Ta", "Ta", "Ta", "Ta", "Ta", "Se", "Se", "Se", "Se", "Se", "Se", "Se", "Se", "Se", "Se", "Se", "Se", "Se", "Se", "Se", "Se", "Se", "Se", "Se", "Se", "Se", "Se", "Se", "Se", "Se", "Se", "Ta", "Ta", "Ta", "Ta", "Ta", "Ta", "Ta", "Ta", "Ta", "Ta", "Ta", "Ta", "Ta", "Se", "Se", "Se", "Se", "Se", "Se", "Se", "Se", "Se", "Se", "Se", "Se", "Se"], "positions_A": [[-19.724, -2.132, 21.268], [-19.727, -0.011, 22.606], [-17.871, -1.063, 19.959], [-16.037, -2.131, 21.28], [-16.031, -0.004, 22.606], [-14.199, -1.07, 19.946], [-17.881, 1.061, 21.289], [-17.884, 3.193, 22.611], [-16.045, 2.132, 19.96], [-19.732, 4.25, 21.283], [-19.734, 6.386, 22.595], [-17.895, 5.316, 19.953], [-14.197, 1.062, 21.268], [-14.197, 3.192, 22.592], [-12.361, 2.133, 19.936], [-16.046, 4.257, 21.278], [-16.048, 6.38, 22.612], [-14.209, 5.329, 19.948], [-17.884, 7.444, 21.274], [-17.883, 9.57, 22.601], [-16.036, 8.506, 19.95], [-10.517, 1.06, 21.254], [-10.518, 3.185, 22.582], [-8.664, 2.121, 19.942], [-12.36, 4.254, 21.261], [-12.36, 6.373, 22.607], [-10.51, 5.315, 19.94], [-14.204, 7.441, 21.286], [-14.203, 9.566, 22.616], [-12.365, 8.493, 19.958], [-10.518, 7.435, 21.281], [-10.522, 9.563, 22.608], [-8.673, 8.5, 19.97], [-12.362, 10.626, 21.279], [-12.355, 12.761, 22.59], [-10.528, 11.679, 19.954], [-0.02, -0.011, 16.48], [-0.798, 3.548, 16.698], [-3.372, 0.99, 16.487], [-5.922, -1.418, 16.468], [-8.571, -3.944, 16.474], [-1.611, 6.89, 16.77], [-4.184, 4.396, 16.488], [-6.866, 1.943, 16.693], [-9.362, -0.429, 16.751], [-2.455, 10.244, 16.699], [-5.058, 7.95, 16.48], [-7.563, 5.34, 16.491], [-10.199, 2.892, 16.777], [-1.358, 1.82, 14.971], [-2.052, 5.127, 14.992], [-5.088, 2.318, 14.966], [-7.616, 0.077, 14.981], [-9.968, -2.157, 14.98], [-2.806, 8.267, 14.989], [-5.35, 6.013, 14.988], [-8.414, 3.245, 14.992], [-10.751, 1.002, 15.0], [-3.664, -1.166, 14.968], [-6.746, -3.243, 14.978], [-9.082, 6.56, 14.985], [-0.456, 10.534, 14.996], [-1.854, -0.455, 13.458], [-2.881, 3.029, 13.456], [-5.38, 0.399, 13.45], [-7.981, -1.888, 13.268], [-10.425, -4.365, 13.471], [-3.569, 6.418, 13.273], [-6.268, 3.943, 13.477], [-8.831, 1.461, 13.231], [-0.248, 5.486, 13.231], [-4.486, 9.77, 13.472], [-7.061, 7.365, 13.462], [-9.636, 4.821, 13.27], [-1.057, 8.8, 13.229], [0.0, 0.0, 10.28], [-0.85, 3.436, 10.28], [-3.401, 0.982, 10.28], [-5.952, -1.473, 10.28], [-8.503, -3.927, 10.28], [-1.7, 6.872, 10.28], [-4.251, 4.418, 10.28], [-6.802, 1.964, 10.28], [-9.353, -0.491, 10.28], [-2.551, 10.309, 10.28], [-5.102, 7.854, 10.28], [-7.652, 5.4, 10.28], [-10.203, 2.945, 10.28], [-1.417, 1.473, 8.673], [-2.267, 4.909, 8.673], [-4.818, 2.454, 8.673], [-7.369, 0.0, 8.673], [-9.92, -2.454, 8.673], [-3.118, 8.345, 8.673], [-5.668, 5.891, 8.673], [-8.219, 3.436, 8.673], [-10.77, 0.982, 8.673], [-3.968, -0.982, 8.673], [-6.519, -3.436, 8.673], [-9.069, 6.872, 8.673], [-0.567, 10.8, 8.673], [-1.984, -0.491, 7.058], [-2.834, 2.945, 7.058], [-5.385, 0.491, 7.058], [-7.936, -1.964, 7.058], [-10.486, -4.418, 7.058], [-3.684, 6.382, 7.058], [-6.235, 3.927, 7.058], [-8.786, 1.473, 7.058], [-0.283, 5.4, 7.058], [-4.535, 9.818, 7.058], [-7.086, 7.363, 7.058], [-9.636, 4.909, 7.058], [-1.134, 8.836, 7.058]]}}, {"contact_thickness": "2 layers", "contact_strains": [-0.0301, -0.0301], "area_A2": 188.1, "weight": 0.338, "values": {"electron_barrier_eV": 0.928, "hole_barrier_eV": 0.813, "work_function_of_slab_underside_eV": 4.842, "work_function_of_bare_top_face_eV": 5.088, "vacuum_level_change_on_adding_sheet_eV": -0.016, "rigid_work_of_separation_J_per_m2": 0.288, "spacing_between_outer_planes_A": 3.35}, "largest_force_eV_per_A": 0.025, "structure_from_learned_potential": {"cell_A": [[14.738, 0.0, 0.0], [-7.369, 12.763, 0.0], [0.0, 0.0, 29.956]], "symbols": ["Pt", "Se", "Se", "Pt", "Se", "Se", "Pt", "Se", "Se", "Pt", "Se", "Se", "Pt", "Se", "Se", "Pt", "Se", "Se", "Pt", "Se", "Se", "Pt", "Se", "Se", "Pt", "Se", "Se", "Pt", "Se", "Se", "Pt", "Se", "Se", "Pt", "Se", "Se", "Pt", "Se", "Se", "Pt", "Se", "Se", "Pt", "Se", "Se", "Pt", "Se", "Se", "Se", "Se", "Se", "Se", "Se", "Se", "Se", "Se", "Se", "Se", "Se", "Se", "Se", "Se", "Se", "Se", "Se", "Se", "Se", "Ta", "Ta", "Ta", "Ta", "Ta", "Ta", "Ta", "Ta", "Ta", "Ta", "Ta", "Ta", "Ta", "Ta", "Ta", "Ta", "Ta", "Ta", "Ta", "Se", "Se", "Se", "Se", "Se", "Se", "Se", "Se", "Se", "Se", "Se", "Se", "Se", "Se", "Se", "Se", "Se", "Se", "Se", "Se", "Se", "Se", "Se", "Se", "Se", "Se", "Se", "Se", "Se", "Se", "Se", "Se", "Se", "Se", "Se", "Se", "Se", "Se", "Ta", "Ta", "Ta", "Ta", "Ta", "Ta", "Ta", "Ta", "Ta", "Ta", "Ta", "Ta", "Ta", "Ta", "Ta", "Ta", "Ta", "Ta", "Ta", "Se", "Se", "Se", "Se", "Se", "Se", "Se", "Se", "Se", "Se", "Se", "Se", "Se", "Se", "Se", "Se", "Se", "Se", "Se"], "positions_A": [[12.429, 0.357, 21.614], [12.423, 2.483, 22.95], [14.266, 1.424, 20.283], [10.59, 3.546, 21.604], [10.594, 5.667, 22.946], [12.441, 4.61, 20.286], [8.746, 6.73, 21.619], [8.75, 8.858, 22.95], [10.584, 7.792, 20.306], [6.909, 9.923, 21.618], [6.904, 12.056, 22.944], [8.74, 10.984, 20.284], [16.112, 0.35, 21.604], [16.115, 2.473, 22.946], [17.964, 1.408, 20.296], [14.272, 3.542, 21.618], [14.278, 5.673, 22.946], [16.104, 4.596, 20.288], [12.435, 6.735, 21.614], [12.427, 8.863, 22.95], [14.272, 7.81, 20.29], [10.587, 9.927, 21.612], [10.584, 12.054, 22.943], [12.432, 10.996, 20.298], [19.803, 0.354, 21.62], [19.8, 2.487, 22.946], [21.643, 1.418, 20.292], [17.954, 3.542, 21.61], [17.951, 5.669, 22.942], [19.791, 4.62, 20.299], [16.117, 6.733, 21.601], [16.118, 8.856, 22.939], [17.966, 7.794, 20.285], [14.272, 9.927, 21.619], [14.276, 12.053, 22.956], [16.11, 10.982, 20.291], [23.484, 0.35, 21.611], [23.484, 2.482, 22.936], [25.319, 1.415, 20.286], [21.642, 3.547, 21.608], [21.639, 5.669, 22.954], [23.484, 4.611, 20.284], [19.799, 6.737, 21.62], [19.799, 8.865, 22.954], [21.642, 7.794, 20.292], [17.96, 9.922, 21.609], [17.957, 12.05, 22.945], [19.809, 10.992, 20.309], [-4.206, 11.386, 17.104], [-3.923, 8.107, 16.891], [-1.139, 10.11, 17.09], [1.56, 12.024, 16.896], [-0.721, 6.727, 16.91], [1.935, 8.674, 16.968], [4.64, 10.684, 16.998], [-0.331, 3.344, 16.877], [2.397, 5.389, 17.035], [5.05, 7.378, 17.101], [7.727, 9.439, 16.97], [-0.001, -0.057, 16.927], [2.796, 2.043, 16.896], [5.506, 4.029, 16.949], [8.115, 6.081, 17.035], [5.782, 0.624, 17.09], [8.503, 2.708, 16.925], [11.24, 4.751, 16.861], [11.62, 1.312, 16.851], [-2.991, 9.955, 15.286], [-2.636, 6.718, 15.297], [-0.068, 8.718, 15.295], [2.791, 10.289, 15.253], [0.632, 5.192, 15.265], [3.25, 7.133, 15.272], [5.736, 9.053, 15.274], [0.938, 1.614, 15.316], [3.651, 4.001, 15.263], [6.163, 5.95, 15.276], [8.684, 7.862, 15.266], [-5.953, 11.161, 15.315], [3.931, 0.296, 15.287], [6.451, 2.244, 15.302], [9.15, 4.642, 15.261], [-0.51, 11.873, 15.282], [9.489, 1.078, 15.298], [12.426, 3.156, 15.279], [5.364, 12.316, 15.252], [-2.315, 11.639, 13.466], [-1.914, 8.335, 13.529], [0.799, 10.342, 13.584], [3.455, 12.291, 13.642], [1.188, 6.998, 13.651], [3.89, 8.905, 13.475], [6.658, 10.921, 13.664], [1.602, 3.548, 13.654], [4.322, 5.619, 13.47], [6.952, 7.631, 13.472], [-4.998, 9.592, 13.614], [1.982, 0.185, 13.545], [4.611, 2.219, 13.608], [7.309, 4.22, 13.66], [10.094, 6.313, 13.651], [7.72, 0.873, 13.534], [10.439, 2.93, 13.699], [-1.5, 4.958, 13.694], [13.595, 1.523, 13.706], [-4.266, 11.42, 10.372], [-3.878, 8.061, 10.372], [-1.164, 10.076, 10.372], [1.551, 12.092, 10.372], [-0.776, 6.718, 10.372], [1.939, 8.733, 10.372], [4.654, 10.748, 10.372], [-0.388, 3.359, 10.372], [2.327, 5.374, 10.372], [5.042, 7.389, 10.372], [7.757, 9.404, 10.372], [0.0, 0.0, 10.372], [2.715, 2.015, 10.372], [5.43, 4.03, 10.372], [8.145, 6.046, 10.372], [5.818, 0.672, 10.372], [8.532, 2.687, 10.372], [11.247, 4.702, 10.372], [11.635, 1.344, 10.372], [-3.103, 9.852, 8.689], [-2.715, 6.494, 8.689], [0.0, 8.509, 8.689], [2.715, 10.524, 8.689], [0.388, 5.15, 8.689], [3.103, 7.165, 8.689], [5.818, 9.181, 8.689], [0.776, 1.791, 8.689], [3.49, 3.807, 8.689], [6.205, 5.822, 8.689], [8.92, 7.837, 8.689], [-6.205, 11.196, 8.689], [3.878, 0.448, 8.689], [6.593, 2.463, 8.689], [9.308, 4.478, 8.689], [-0.388, 11.868, 8.689], [9.696, 1.12, 8.689], [12.411, 3.135, 8.689], [5.43, 12.539, 8.689], [-2.327, 11.644, 7.0], [-1.939, 8.285, 7.0], [0.776, 10.3, 7.0], [3.49, 12.316, 7.0], [1.164, 6.941, 7.0], [3.878, 8.957, 7.0], [6.593, 10.972, 7.0], [1.551, 3.583, 7.0], [4.266, 5.598, 7.0], [6.981, 7.613, 7.0], [-5.042, 9.628, 7.0], [1.939, 0.224, 7.0], [4.654, 2.239, 7.0], [7.369, 4.254, 7.0], [10.084, 6.27, 7.0], [7.757, 0.896, 7.0], [10.472, 2.911, 7.0], [-1.551, 4.926, 7.0], [13.574, 1.567, 7.0]]}, "structure_after_dft": {"cell_A": [[14.738, 0.0, 0.0], [-7.369, 12.763, 0.0], [0.0, 0.0, 29.956]], "symbols": ["Pt", "Se", "Se", "Pt", "Se", "Se", "Pt", "Se", "Se", "Pt", "Se", "Se", "Pt", "Se", "Se", "Pt", "Se", "Se", "Pt", "Se", "Se", "Pt", "Se", "Se", "Pt", "Se", "Se", "Pt", "Se", "Se", "Pt", "Se", "Se", "Pt", "Se", "Se", "Pt", "Se", "Se", "Pt", "Se", "Se", "Pt", "Se", "Se", "Pt", "Se", "Se", "Se", "Se", "Se", "Se", "Se", "Se", "Se", "Se", "Se", "Se", "Se", "Se", "Se", "Se", "Se", "Se", "Se", "Se", "Se", "Ta", "Ta", "Ta", "Ta", "Ta", "Ta", "Ta", "Ta", "Ta", "Ta", "Ta", "Ta", "Ta", "Ta", "Ta", "Ta", "Ta", "Ta", "Ta", "Se", "Se", "Se", "Se", "Se", "Se", "Se", "Se", "Se", "Se", "Se", "Se", "Se", "Se", "Se", "Se", "Se", "Se", "Se", "Se", "Se", "Se", "Se", "Se", "Se", "Se", "Se", "Se", "Se", "Se", "Se", "Se", "Se", "Se", "Se", "Se", "Se", "Se", "Ta", "Ta", "Ta", "Ta", "Ta", "Ta", "Ta", "Ta", "Ta", "Ta", "Ta", "Ta", "Ta", "Ta", "Ta", "Ta", "Ta", "Ta", "Ta", "Se", "Se", "Se", "Se", "Se", "Se", "Se", "Se", "Se", "Se", "Se", "Se", "Se", "Se", "Se", "Se", "Se", "Se", "Se"], "positions_A": [[12.428, 0.369, 21.584], [12.422, 2.497, 22.911], [14.267, 1.435, 20.251], [10.587, 3.556, 21.569], [10.592, 5.677, 22.903], [12.44, 4.617, 20.248], [8.743, 6.744, 21.587], [8.747, 8.869, 22.917], [10.58, 7.806, 20.267], [6.906, 9.938, 21.595], [6.904, 12.073, 22.911], [8.737, 10.998, 20.254], [16.113, 0.365, 21.574], [16.114, 2.489, 22.907], [17.965, 1.42, 20.258], [14.27, 3.555, 21.585], [14.272, 5.685, 22.905], [16.1, 4.61, 20.251], [12.43, 6.747, 21.576], [12.422, 8.87, 22.911], [14.268, 7.826, 20.254], [10.583, 9.939, 21.583], [10.583, 12.068, 22.906], [12.429, 11.007, 20.27], [19.801, 0.368, 21.59], [19.798, 2.504, 22.908], [21.647, 1.432, 20.262], [17.953, 3.556, 21.575], [17.946, 5.683, 22.903], [19.792, 4.636, 20.264], [16.111, 6.747, 21.57], [16.117, 8.865, 22.907], [17.96, 7.81, 20.255], [14.269, 9.939, 21.594], [14.274, 12.068, 22.922], [16.108, 10.994, 20.265], [23.483, 0.364, 21.586], [23.485, 2.498, 22.9], [25.317, 1.424, 20.253], [21.64, 3.561, 21.577], [21.639, 5.683, 22.915], [23.483, 4.622, 20.248], [19.796, 6.752, 21.591], [19.796, 8.878, 22.922], [21.641, 7.813, 20.266], [17.956, 9.936, 21.584], [17.958, 12.064, 22.913], [19.809, 11.005, 20.278], [-4.209, 11.4, 17.057], [-3.934, 8.132, 16.821], [-1.16, 10.1, 17.055], [1.528, 11.999, 16.828], [-0.745, 6.733, 16.856], [1.925, 8.66, 16.898], [4.628, 10.66, 16.919], [-0.326, 3.346, 16.816], [2.414, 5.383, 16.952], [5.047, 7.373, 17.107], [7.719, 9.43, 16.916], [0.02, -0.063, 16.87], [2.813, 2.026, 16.817], [5.509, 4.026, 16.883], [8.102, 6.086, 16.968], [5.784, 0.614, 17.05], [8.493, 2.678, 16.87], [11.218, 4.753, 16.812], [11.615, 1.289, 16.787], [-2.996, 10.011, 15.217], [-2.671, 6.722, 15.244], [-0.102, 8.72, 15.242], [2.76, 10.288, 15.185], [0.622, 5.225, 15.214], [3.322, 7.156, 15.221], [5.736, 8.977, 15.223], [0.941, 1.618, 15.255], [3.669, 3.969, 15.192], [6.119, 5.993, 15.221], [8.69, 7.868, 15.198], [-5.95, 11.137, 15.255], [3.987, 0.27, 15.212], [6.454, 2.233, 15.243], [9.117, 4.617, 15.211], [-0.564, 11.842, 15.216], [9.485, 1.043, 15.242], [12.416, 3.163, 15.251], [5.398, 12.299, 15.202], [-2.321, 11.632, 13.356], [-1.927, 8.332, 13.482], [0.78, 10.334, 13.522], [3.473, 12.277, 13.594], [1.206, 7.013, 13.619], [3.896, 8.911, 13.406], [6.662, 10.885, 13.62], [1.594, 3.563, 13.609], [4.304, 5.614, 13.4], [6.955, 7.612, 13.392], [-4.993, 9.581, 13.542], [1.983, 0.17, 13.503], [4.612, 2.204, 13.534], [7.28, 4.223, 13.616], [10.071, 6.29, 13.6], [7.711, 0.858, 13.487], [10.43, 2.915, 13.662], [-1.511, 4.958, 13.654], [13.595, 1.522, 13.668], [-4.266, 11.42, 10.452], [-3.878, 8.061, 10.452], [-1.164, 10.076, 10.452], [1.551, 12.092, 10.452], [-0.776, 6.718, 10.452], [1.939, 8.733, 10.452], [4.654, 10.748, 10.452], [-0.388, 3.359, 10.452], [2.327, 5.374, 10.452], [5.042, 7.389, 10.452], [7.757, 9.404, 10.452], [0.0, 0.0, 10.452], [2.715, 2.015, 10.452], [5.43, 4.03, 10.452], [8.145, 6.046, 10.452], [5.818, 0.672, 10.452], [8.532, 2.687, 10.452], [11.247, 4.702, 10.452], [11.635, 1.344, 10.452], [-3.103, 9.852, 8.777], [-2.715, 6.494, 8.777], [0.0, 8.509, 8.777], [2.715, 10.524, 8.777], [0.388, 5.15, 8.777], [3.103, 7.165, 8.777], [5.818, 9.181, 8.777], [0.776, 1.791, 8.777], [3.49, 3.807, 8.777], [6.205, 5.822, 8.777], [8.92, 7.837, 8.777], [-6.205, 11.196, 8.777], [3.878, 0.448, 8.777], [6.593, 2.463, 8.777], [9.308, 4.478, 8.777], [-0.388, 11.868, 8.777], [9.696, 1.12, 8.777], [12.411, 3.135, 8.777], [5.43, 12.539, 8.777], [-2.327, 11.644, 7.091], [-1.939, 8.285, 7.091], [0.776, 10.3, 7.091], [3.49, 12.316, 7.091], [1.164, 6.941, 7.091], [3.878, 8.957, 7.091], [6.593, 10.972, 7.091], [1.551, 3.583, 7.091], [4.266, 5.598, 7.091], [6.981, 7.613, 7.091], [-5.042, 9.628, 7.091], [1.939, 0.224, 7.091], [4.654, 2.239, 7.091], [7.369, 4.254, 7.091], [10.084, 6.27, 7.091], [7.757, 0.896, 7.091], [10.472, 2.911, 7.091], [-1.551, 4.926, 7.091], [13.574, 1.567, 7.091]]}}], "notes_on_the_results": {"notes": ["in the first cell, the contact's top layer has distorted, by up to 0.34 Å, as in a charge density wave that fits this cell or by the sheet's pull, while the slab's bottom was held flat, so the barriers include any change that this makes in the contact", "in the second cell, the contact's top layer has distorted, by up to 0.26 Å, as in a charge density wave that fits this cell or by the sheet's pull, while the slab's bottom was held flat, so the barriers include any change that this makes in the contact"]}, "run_times": ["starting structure from the learned potential PET-MAD, 2 runs (114 to 162 atoms): 100 to 136 s each on 16 vCPUs (AMD EPYC).", "r²SCAN+rVV10 relaxation in our DFT code, 2 runs (114 to 162 atoms): 813 to 2,055 s each on 60 vCPUs (AMD EPYC).", "r²SCAN+rVV10 single point in our DFT code, 2 runs (114 to 162 atoms): 208 to 242 s each on 60 vCPUs (AMD EPYC).", "r²SCAN+rVV10 single points on the whole and its two parts in our DFT code, 2 runs (114 to 162 atoms): 320 to 411 s each on 60 vCPUs (AMD EPYC, Intel Xeon).", "single point in r²SCAN+rVV10, in our DFT code (78 atoms): 487 s on 16 vCPUs (Intel Xeon).", "single point in r²SCAN+rVV10, in our DFT code (114 atoms): 145 s on 32 vCPUs (Intel Xeon)."]}